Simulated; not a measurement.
{"formula": "BaGeO3", "space_group": "C2/c", "property": "point defect", "of": {"defect": "interstitial Ge"}, "method": {"name": "r²SCAN supercell at one k-point, searched from several starting structures in PBEsol, relaxed in VASP, given its energies by single points in our DFT code, corrected for its size, and set against HSE06's band edges", "program": "VASP 6.6.1 for the supercells' structures, with our DFT code for their energies, our DFT code for the band edges and the permittivity, and pydefect 0.10.1 for the correction", "known_error": "This sort of defect wasn't checked systematically, but donors' levels deeper than 0.1 eV were 0.4 eV from measured ones on average, and anion vacancies' 0.6 eV; formation energies were 0.5 eV off for Schottky and Frenkel pairs, nearly all in halides, and a like calculation of neutral oxygen vacancies was 0.8 eV off. All those tests but the oxygen vacancies' had VASP's energies for the supercells, and not our DFT code's. The cells weren't relaxed again in our DFT code, which would usually change the energies only slightly. A capture's relaxation and emission peak are more sensitive to that."}, "notes": ["Charges from +4 to −4 were calculated, in a supercell of 90 atoms whose images lie 11.7 Å apart. There, at one mean-value k-point, away from Γ, VASP relaxed 30 defect structures with PBEsol, and then, with r²SCAN, the best at each charge that the defect held. A relaxation stops, often at its first step in the second functional, once it is predicted to gain under 4 meV more in the first or 8 meV in the second, and that gain is counted. One that runs out of steps may have up to 50 meV left. The size correction (after Kumagai and Oba) uses a static permittivity of 7.2 to 8.8 by axis.", "The remaining notes are on the crystal's structure and ground state.", "The gap in r²SCAN is typically 20 to 30% too narrow, by our tests."], "structure": {"cell": {"a": 13.221, "b": 7.651, "c": 11.681, "beta": 111.69}, "sites": [["Ba", "4c", 0.25, 0.25, 0], ["Ba", "8f", 0.0869, 0.2404, 0.4993], ["Ge", "4e", 0, 0.8319, 0.25], ["Ge", "8f", 0.1243, 0.4577, 0.2468], ["O", "4e", 0, 0.3635, 0.25], ["O", "8f", 0.0479, 0.069, 0.8919], ["O", "8f", 0.1093, 0.3078, 0.7484], ["O", "8f", 0.1253, 0.409, 0.1037], ["O", "8f", 0.2212, 0.4085, 0.3885]], "relaxed_in": "r²SCAN", "starting_structure": "a calculated one from the Alexandria database"}, "values": {"host_band_gap_eV": 5.42, "stable_charges": [4, 2, 1, 0, -3], "further_charges_may_be_stable": true, "transition_levels": [{"charges": "+4/+2", "above_valence_band_eV": 1.48, "below_conduction_band_eV": 3.93}, {"charges": "+2/+1", "above_valence_band_eV": 3.92, "below_conduction_band_eV": 1.5}, {"charges": "+1/0", "above_valence_band_eV": 3.97, "below_conduction_band_eV": 1.44}, {"charges": "0/-3", "above_valence_band_eV": 4.71, "below_conduction_band_eV": 0.7}], "formation_energy_with_fermi_level_at_valence_band_top_eV": {"+4": -7.6, "+3": -5.38, "+2": -4.64, "+1": -0.72, "0": 3.25, "-1": 8.04, "-2": 12.69, "-3": 17.39, "-4": 23.03}, "formation_energy_with_fermi_level_in_mid_gap_eV": 0.78, "growth_for_these_energies": {"favours_the_defect": "most", "chemical_potentials_from_elements_at_0_K_eV": {"Ge": 0.0}, "in_equilibrium_with": ["elemental Ge"]}, "opposite_growth": {"chemical_potentials_from_elements_at_0_K_eV": {"Ge": -3.79}, "in_equilibrium_with": ["O₂ gas at 1000 K and 1 bar", "solid Ba₂GeO₄ from the Materials Project"], "adds_to_formation_energy_eV": 3.79}, "unpaired_electrons": {"+4": 0, "+2": 0, "+1": 1, "0": 0, "-3": 1}, "capture_of_a_carrier": {"charge_before": 1, "captures": "hole", "zero_phonon_line_eV": 3.92, "relaxation_energy_eV": 1.77, "mean_phonon_energy_meV": null, "huang_rhys_factor": null, "classical_barrier_to_nonradiative_capture_eV": null, "emission_peak_if_radiative_eV": 2.15, "emission_width_at_300_K_eV": 0.77}}, "ground_state": {"method": "r²SCAN", "program": "our DFT code", "energy_above_hull_meV_per_atom": 0, "magnetic_order": "none"}, "notes_on_the_results": {"notes": ["Aligned by the mean electrostatic potential, HSE06's valence-band top lies 0.79 eV below r²SCAN's, and its conduction-band bottom 0.38 eV above r²SCAN's, whose gap is 4.25 eV with the supercell's settings. Unless it is said below, a deep level stays put while those edges move, so its depth changes by that edge's shift.", "The formation energies and levels are from single points in our DFT code with r²SCAN, at the same k-point, on the structures that VASP relaxed: the perfect cell's and the defect's at charges of +4, +3, +2, +1, 0, −1, −2, −3 and −4. The elements' energies are our DFT code's too, as the chemical potentials are. The structures, the spins, the orbitals that decide which states count and the relaxation that follows a capture are VASP's. So are r²SCAN's own gap and band edges above, and the energy by which the perfect crystal traps a carrier, which therefore compares only roughly with the energies here.", "The level (+4/+2) takes more than one electron at once (negative U), and there the charge +3 lies 0.74 eV higher. The level (0/−3) takes more than one electron at once, but there the charge −1 lies 0.07 eV higher and −2 lies 0.01 eV higher, so near that a negative U isn't shown.", "At a charge of +2, it has 3 O at 1.98 Å, and 3 O atoms have moved 0.8 to 0.9 Å towards it. At a charge of +1, with one unpaired electron and 63% of the atoms' spin on one Ge, it has 2 O at 2.00 to 2.04 Å, and 2 O atoms have moved 0.7 to 0.8 Å towards it. At a charge of +4, it has 4 O at 1.77 to 1.81 Å, and 3 O atoms have moved 0.7 to 0.8 Å towards it. At a charge of 0, it has 1 O at 1.79 Å, and one O atom has moved 0.9 Å away from it. At a charge of −3, with one unpaired electron and 62% of the atoms' spin on one Ge, it has 3 Ge at 2.53 Å.", "At a charge of −2 it or the atoms near it can rearrange, but the best such structure that was found misses being stable by 0.01 eV where it comes nearest: it has 3 Ge at 2.49 to 2.64 Å and 1 O at 2.54 Å.", "At a charge of +1 the defect can capture a hole from the valence-band top, which frees 3.92 eV. The atoms then move, and give 1.77 eV to phonons, so the emission peaks at 2.15 eV. Of that relaxation, 0.40 eV is the correction for the cell's size, mostly for the ions' polarisation beyond it. The motion and its forces are only those within the cell. By the forces that set off that motion, the phonons' mean energy is 39 meV, and so the Huang–Rhys factor is 46. That makes the band 0.62 eV wide at half its height in the cold, and 0.77 eV at 300 K. The two states' parabolas cross 0.65 eV up, which is the classical barrier to capture without light. Any error in HSE06's gap passes into these energies. The atoms' path between the two charges isn't known, so the phonons' energy, the Huang–Rhys factor and the barrier can't be trusted. The hole is taken from its band's edge, though by this method it first traps itself in this crystal, by 0.85 eV, which would lower the zero-phonon line by as much. In our tests in GaN, this method's emission peaks were 0.15 to 0.9 eV too low.", "O₂ is taken as no richer than at 1000 K and 1 bar, and all else is at 0 K. With the Fermi level less than 2.32 eV above the valence-band top its energy is below zero, so it would form until it had pushed the Fermi level back.", "The size correction reaches 3.5 eV, so the energy at a charge of +4, +3 and −4 is less sure. The charge +1 is stable by only 0.03 eV, which is within this method's error, so it may not be stable at all. Each charge's spin was chosen at a k-point that splits degenerate levels, and in PBEsol unless another came close there, so a higher one may be the true one. Only its likeliest places were calculated, so a lower one may have been missed. Only the nearest neighbours are listed, so longer bonds may be left out. HSE06 often makes so wide a gap too narrow, by a few tenths of an eV or, in the widest, by over 2 eV, so levels may lie further from one edge or both than is given, and one just inside the true gap may be missed. The edges' error also passes into the formation energies of charged states, and of those with a shallow or localised carrier."]}, "run_times": {"this_property": ["Our DFT code, r²SCAN single point (30 atoms, 18 k-points): 13 s on 4 vCPUs (AMD EPYC).", "Our DFT code, HSE06 single point with band energies (30 atoms, 15 k-points, bands at 1 k-point): 3.1 min on 16 vCPUs (AMD EPYC).", "Our DFT code, r²SCAN single point with band energies (30 atoms, 42 k-points, bands at 4 k-points): 9 s on 16 vCPUs (AMD EPYC).", "Our DFT code, r²SCAN DFPT Γ-point phonons, permittivity and Born charges with their ground state (30 atoms, 18 k-points, further k-points of its own for the field's response): 1.8 min on 16 vCPUs (AMD EPYC).", "pydefect, finite-size charge corrections, 35 runs: 2 to 3 s each on 4 vCPUs (AMD EPYC), summing to 94 s.", "Our DFT code, r²SCAN single point, 10 runs (1 k-point): from 45 s (91 atoms, charged cell) to 3.6 min (91 atoms, spin-polarised, charged cell) on 4 vCPUs (Intel Xeon), summing to 20 min.", "Its runs, timed or not, include those on the perfect crystal, and any on an element, but not those behind its hull of competing phases."]}}